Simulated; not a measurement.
{"formula": "Ga2Te3", "space_group": "P2_1/c", "property": "refractive index and optical absorption", "method": {"name": "r²SCAN+rVV10 by independent particles, moved to HSE06's gap, without excitons, local fields, phonons or spin–orbit coupling", "program": "dft", "known_error": "In our tests on 54 crystals with direct gaps over 1.2 eV, it missed the refractive index measured below the gap by 3% on average, while Abbe numbers were about a quarter too high, and absorption near the edge was often only half the measured."}, "notes": ["Local fields would lower the index and the absorption most for light polarised perpendicular to its layers. In our tests on four layered semiconductors, that index less the one within the layers was 0.2 to 0.6 too high, so a large birefringence may be half the real one, and a small one many times too small or of the wrong sign. If p, d or f levels of Te form a band edge, spin–orbit coupling mixes them, which can brighten a weak or forbidden transition, though not one that parity forbids, and can shrink the spread between polarisations.", "The onsets share the error of HSE06's gap. In our tests on 150 semiconductors to which it gave 1 to 4 eV, HSE06 missed the measured gap by 0.3 eV on average, and was up to about 1 eV too narrow in ionic ones.", "The remaining notes are on the crystal's structure and ground state.", "Without spin–orbit coupling, a narrow gap in r²SCAN+rVV10 of a compound of Sb, Te, Hg or Tl can be too wide as well as too narrow.", "With spin–orbit coupling a gap in r²SCAN+rVV10 is usually too narrow, so it needn't be nearer the real one than the gap without."], "caution": "Some of these results are doubtful; see the notes after them.", "values": {"refractive_index_at_long_wavelengths": 2.93, "electronic_permittivity": 8.56, "refractive_index_at_589_nm": 3.5, "refractive_index_at_589_nm_by_polarisation": {"nearly perpendicular to the ab plane": 3.23, "along b": 3.52, "at 7° from a": 3.74}, "birefringence_at_long_wavelengths": 0.205, "birefringence_at_589_nm": 0.507, "abbe_number": null, "onset_of_direct_absorption_at_1_per_μm_eV": 1.85, "onset_above_band_gap_eV": 0.29, "onset_of_direct_absorption_at_10_per_μm_eV": 2.3, "direct_absorption_at_589_nm_per_μm": 5.4, "efficiency_of_an_ideal_solar_cell_0.5_μm_thick_by_direct_absorption_percent": 21.6}, "structure": {"cell": {"a": 7.181, "b": 12.761, "c": 14.29, "beta": 89.54}, "sites": [["Ga", "4e", 0.0705, 0.0594, 0.3204], ["Ga", "4e", 0.0838, 0.7437, 0.3165], ["Ga", "4e", 0.4178, 0.0967, 0.6896], ["Ga", "4e", 0.4307, 0.0896, 0.1729], ["Te", "4e", 0.0732, 0.0635, 0.1317], ["Te", "4e", 0.0866, 0.7359, 0.1374], ["Te", "4e", 0.0942, 0.1013, 0.5978], ["Te", "4e", 0.4092, 0.7469, 0.9051], ["Te", "4e", 0.406, 0.0854, 0.8689], ["Te", "4e", 0.4281, 0.0843, 0.3615]], "relaxed_in": "r²SCAN+rVV10", "starting_structure": "a guess, made by putting other elements into another crystal's structure, and relaxing or resizing it with learned potentials"}, "ground_state": {"method": "r²SCAN+rVV10", "program": "dft", "energy_above_hull_meV_per_atom": 17, "magnetic_order": "none"}, "notes_on_the_results": {"notes": ["Every transition is moved up by 0.43 eV, which makes the least direct gap 1.62 eV, as in HSE06. The band gap in HSE06 is 1.56 eV, and without phonons nothing is absorbed between the two.", "The transition across r²SCAN+rVV10's least direct gap, at Γ, is forbidden or nearly so: its Kane energy 2|p|²/m is under 0.01 eV. The first transition at that point whose mean Kane energy is 1 eV or more lies 0.21 eV higher.", "Some polarisation reaches 1 per μm at 1.82 eV, and at 2.17 eV all of them do, a spread of 0.35 eV. The first polarisation lies nearly perpendicular to the bc plane and the last at 7° from c, 88° apart.", "Up to 9 eV, the mean ε₂, smoothed by 0.1 eV, has a peak of 12 at 4.7 eV.", "Light of 589 nm lies above the direct gap, so the index there is the real part of a complex one, which we haven't tested and which can change fast with the wavelength. The mean index rises by 0.0290 from 656 to 486 nm, for an Abbe number of 86.3, which doesn't count, since the crystal absorbs at or near those wavelengths.", "Sunlight (AM1.5G) offers 26.9 mA/cm² above the band gap of 1.56 eV, of which a film 500 nm thick on a mirror, with no reflection at its front, absorbs 18.7 by direct transitions. With only the radiative loss of a perfect absorber with that gap, a film's efficiency would be 21.6%.", "Spin–orbit coupling, which is left out, narrows the least direct gap by 0.17 eV, and may move the onsets by as much. The absorption at 589 nm could then be much stronger.", "The remaining notes are on the crystal's structure and ground state.", "The crystal lies 17 meV per atom above another structure of this formula, one from the Materials Project in space group Cc.", "The ground state's band edges weren't searched for again with spin–orbit coupling, so its gap with that may be too wide."]}, "run_times": {"this_property": ["HSE06 single point with band energies (40 atoms, 4 k-points, bands at 7 k-points): 79 s on 32 vCPUs (AMD EPYC).", "r²SCAN+rVV10 single point with independent-particle optics (40 atoms, 16 k-points, 8-point k-mesh for the optics, 520 bands, k·p interpolation between the k-points): 2.3 min on 16 vCPUs (AMD EPYC).", "r²SCAN+rVV10 single point with independent-particle optics (40 atoms, 16 k-points, 1 k-point for the optics, 65 empty bands): 76 s on 16 vCPUs (AMD EPYC).", "Together these used 99 vCPU-minutes."]}}